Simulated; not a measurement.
{"property": "how strain changes a hop's barrier", "host": "zinc-blende BAs", "formula": "BAs", "defect": "an interstitial Ta", "symbol": "Ta_i", "method": "Plane-wave PAW DFT, in a supercell of 256 sites with one k-point away from Γ, Gaussian smearing of 0.01 eV and no symmetry, at 0 K and without vibrations, dispersion or spin–orbit coupling. The starts are the lowest form and the highest saddle of the lowest path for long-range travel that a search with elastic bands had found in r²SCAN, without strain and with an older build. r²SCAN relaxed the atoms to 0.005 eV/Å without strain, and to 0.01 at each strain of the series. The saddle, to twice those forces, came from a minimum-mode search that tested its curvature and order once but not its ends, and was mostly followed by relaxations across that mode and our own Newton steps along it. HSE06 and PBEsol each moved the atoms again, without strain. Each method has its own lattice and elastic constants, and its cutoff's middle is 450 eV in r²SCAN, 390 eV in HSE06 and 390 eV in PBEsol. Each relaxed cell was searched for lower electronic states, with an open shell's net spin held. A strained one starts from the unstrained structure and magnetic order, so another form may come lower under strain. Dipoles come from the stress less the perfect supercell's, averaged over the defect's own symmetry.", "known_error": "This kind missed its check against measurements. The main methods missed five measured migration volumes, all small, by 93% of their mean size on average. Only one was in a host with a gap, germanium, where r²SCAN has the right sign but over twice the size. No saddle's anisotropy was checked. A migration volume can depend on the supercell's size, mostly in oxides and Ge. In r²SCAN a larger supercell changed 13 of 77 migration volumes by over 10% and 0.5 Å³, with a median of 19% among those. Ten of them were among the 32 in oxides, and two among the five in Ge.", "definitions": "Strain and stress are positive in tension. The conventional cell's a lies along x and its b in the plane of x and y, and tensors are listed as xx, yy, zz, yz, xz and xy. The elastic dipole is minus the formation energy's slope in the strain, with the atoms' chemical potentials fixed. The relaxation volume is that energy's slope in the pressure, where 1 Å³ is 6.24 meV/GPa. It's the crystal's change of volume at a fixed number of sites. An atom's listed neighbours are only its nearest, and may leave out bonds that are over about a tenth longer. The barrier is the saddle's energy over the lowest form's, which needn't lie beside it, and leaves out the defect's formation. The migration dipole is the saddle's less the mean over the lowest form's orientations, and a positive migration volume means that pressure raises the barrier. Under biaxial strain the crystal is a film on the named plane with a free face, and under uniaxial stress a bar along the named direction with free sides, both by linear elasticity. Slopes are for the printed orientation under each equivalent plane or direction. The series takes at each sign the one that lowers the energy most, as if the defect could turn, and does so for the form and the saddle separately, so it gives the easiest copy of this hop, which needn't be enough for long-range travel. The barrier's slopes hold only while a strain splits the lowest form's orientations by less than kT.", "notes": ["Another saddle on the path lay within 0.15 eV of this one, and could become the highest under strain.", "This charge needn't be the stable one at a given Fermi level."], "host_crystal": {"space_group": "F-43m", "a_b_c_Å": {"r²SCAN": [4.785, 4.785, 4.785], "HSE06": [4.771, 4.771, 4.771], "PBEsol": [4.768, 4.768, 4.768]}, "volume_per_atom_Å3": {"r²SCAN": 13.69, "HSE06": 13.58, "PBEsol": 13.55}, "bulk_modulus_GPa": {"r²SCAN": 140, "HSE06": 146, "PBEsol": 140}, "elastic_constants_in_r²SCAN_GPa": {"C11": 289, "C12": 66, "C44": 157}, "band_gap_eV": {"r²SCAN": 1.38, "HSE06": 1.82, "PBEsol": 1.08}, "gap_under_pressure_meV_per_GPa": {"r²SCAN": -7.0, "HSE06": -6.7, "PBEsol": -7.1}}, "lowest_form": {"charge": 0, "net_spin_μB": 1, "structure_in_r²SCAN": {"point_group_within_0.04_Å": "3m", "in_words": "One Ta lies between the sites, with 3 B at 2.15 Å, 1 B at 2.34 Å and 6 As at 2.57 to 2.62 Å. The largest moments, in μB, are 0.24 on Ta.", "nearest_atoms_Å": ["Ta 0.00 0.00 0.00", "B 1.07 1.32 1.32", "B -1.32 1.32 -1.07", "B -1.32 -1.07 1.32", "B 1.35 -1.35 -1.35", "As 0.13 -0.13 -2.56", "As 0.13 -2.56 -0.13", "As 2.56 -0.13 -0.13", "As -0.05 0.05 2.62", "As -2.62 0.04 0.04", "As -0.04 2.62 0.04"]}, "Bader_charges_and_volumes_in_r²SCAN": "Ta +1.10 e and 13.1 Å³; the perfect host's As -0.21 e and 18.7 Å³; the perfect host's B +0.21 e and 8.7 Å³", "elastic_dipole_eV": {"r²SCAN": [20.7, 20.7, 20.7, 7.8, -7.8, -7.8], "HSE06": [20.9, 20.9, 20.9, 7.7, -7.7, -7.7], "PBEsol": [19.2, 19.2, 19.2, 5.3, -5.3, -5.3]}, "relaxation_volume_Å3": {"r²SCAN": 23.6, "HSE06": 23.1, "PBEsol": 21.9}}, "saddle": {"charge": 0, "net_spin_μB": 1, "structure_in_r²SCAN": {"point_group_within_0.04_Å": "1", "in_words": "One Ta lies between the sites, with 1 B at 2.16 Å, 2 B at 2.37 to 2.38 Å, 6 As at 2.40 to 2.91 Å and 1 B at 2.59 Å. One B lies between the sites, with 1 B at 1.64 Å, 1 As at 1.95 Å, 1 As at 2.23 Å and 1 Ta at 2.37 Å. A site of B, which in the perfect crystal has 4 neighbours at a mean 2.07 Å, is empty, with 4 As at 2.04 to 2.32 Å from its middle. The host's other largest moves are As by 0.60 Å, B by 0.45 Å, As by 0.45 Å and B by 0.41 Å. The largest moments, in μB, are 0.34 on Ta.", "nearest_atoms_Å": ["Ta 0.82 0.01 0.65", "B -0.93 -1.21 -0.37", "B -2.50 -0.91 -0.01", "As -0.77 -2.60 -1.72", "As -1.10 2.37 -1.42", "B 0.13 -1.33 2.19", "As 1.31 2.47 0.98", "As -1.51 0.39 1.07", "As 1.37 -0.11 -1.74", "B 2.55 -1.28 -0.37", "B 2.54 1.24 2.15", "As 1.34 -2.58 0.87", "As 1.30 0.03 3.39", "As 3.73 0.00 0.89", "B -2.48 1.46 2.35"]}, "Bader_charges_and_volumes_in_r²SCAN": "Ta +1.39 e and 12.7 Å³; B -0.13 e and 9.6 Å³", "elastic_dipole_eV": {"r²SCAN": [25.4, 28.6, 29.1, 11.8, -10.2, -14.8], "HSE06": [25.9, 29.2, 28.8, 12.2, -9.6, -15.8], "PBEsol": [22.7, 26.5, 27.4, 12.0, -11.2, -11.8]}, "relaxation_volume_Å3": {"r²SCAN": 31.6, "HSE06": 30.8, "PBEsol": 29.1}}, "hop": {"largest_moves_between_its_ends": "As by (0.5, 0.9, -0.8) Å, B by (0.2, 0.1, 1.1) Å and Ta by (0.5, -0.3, 0.6) Å", "barrier_eV": {"r²SCAN": 3.16, "HSE06": 3.23, "PBEsol": 3.15}, "migration_dipole_eV": {"r²SCAN": [4.7, 7.9, 8.4, 11.8, -10.2, -14.8], "HSE06": [4.9, 8.2, 7.9, 12.2, -9.6, -15.8], "PBEsol": [3.5, 7.3, 8.3, 12.0, -11.2, -11.8]}, "migration_volume_Å3": {"r²SCAN": 8.0, "HSE06": 7.7, "PBEsol": 7.3}, "slopes_of_the_barrier": {"meV_per_%_of_biaxial_strain": {"(0 0 1)": {"r²SCAN": -88, "HSE06": -94, "PBEsol": -66}, "(0 1 0)": {"r²SCAN": -95, "HSE06": -89, "PBEsol": -81}, "(1 0 0)": {"r²SCAN": -141, "HSE06": -137, "PBEsol": -138}}, "meV_per_%_of_strain_under_uniaxial_stress": {"[1 1 0]": {"r²SCAN": 107, "HSE06": 115, "PBEsol": 88}, "[1 -1 0]": {"r²SCAN": -194, "HSE06": -207, "PBEsol": -153}, "[1 0 -1]": {"r²SCAN": -150, "HSE06": -141, "PBEsol": -154}, "[0 1 1]": {"r²SCAN": -190, "HSE06": -192, "PBEsol": -190}, "[0 1 -1]": {"r²SCAN": 51, "HSE06": 57, "PBEsol": 55}, "[1 0 1]": {"r²SCAN": 57, "HSE06": 54, "PBEsol": 75}}}, "classical_rates_with_an_assumed_prefactor_of_1e13_per_s": {"at_400_°C": {"log10_of_hops_per_s": {"r²SCAN": -10.7, "HSE06": -11.2, "PBEsol": -10.6}, "factor_at_1_GPa_of_pressure": {"r²SCAN": 0.42, "HSE06": 0.44, "PBEsol": 0.46}, "range_of_the_methods_in_decades": 0.7}}}, "agreement_of_the_methods": "Each of the defect's volumes and slopes has 3 methods. Of the 12 that aren't close to zero, they agree on every sign, and their range is a median 9% of the largest size.", "series_in_r²SCAN": {"hydrostatic_pressure": {"volume_change_%": [-1.5, 0.0, 1.5], "pressure_GPa": [2.18, 0.0, -2.04], "lowest_form": {"change_in_formation_energy_meV": [315, 0, -306], "mean_distance_from_Ta_to_its_4_nearest_B_Å": [2.182, 2.195, 2.209]}, "saddle": {"change_in_formation_energy_meV": [421, 0, -410], "mean_distance_from_Ta_to_its_3_nearest_B_Å": [2.295, 2.305, 2.314]}, "barrier_eV": [3.266, 3.161, 3.057]}, "biaxial_strain_on_(0 0 1)_unless_another_is_named": {"strain_%": [-2.0, -1.0, 0.0, 1.0, 2.0], "stress_GPa": [-7.02, -3.38, 0.0, 3.12, 6.01], "volume_change_per_unit_strain": 1.54, "lowest_form": {"change_in_formation_energy_meV": [655, 323, 0, -316, -629], "mean_distance_from_Ta_to_its_4_nearest_B_Å": [2.17, 2.182, 2.195, 2.21, 2.225]}, "saddle": {"plane": ["(0 0 1)", "(0 0 1)", null, "(1 0 0)", "(1 0 0)"], "change_in_formation_energy_meV": [774, 397, 0, -464, -930], "mean_distance_from_Ta_to_its_3_nearest_B_Å": [2.258, 2.282, 2.305, 2.304, 2.291]}, "barrier_eV": [3.279, 3.235, 3.161, 3.013, 2.86]}, "uniaxial_stress_along_[1 1 0]_unless_another_is_named": {"strain_%": [-1.0, 0.0, 1.0], "stress_GPa": [-3.29, 0.0, 3.1], "volume_change_per_unit_strain": 0.76, "lowest_form": {"direction": ["[1 1 0]", null, "[1 -1 0]"], "change_in_formation_energy_meV": [70, 0, -250], "mean_distance_from_Ta_to_its_4_nearest_B_Å": [2.2, 2.195, 2.213]}, "saddle": {"direction": ["[1 1 0]", null, "[1 -1 0]"], "change_in_formation_energy_meV": [48, 0, -360], "mean_distance_from_Ta_to_its_3_nearest_B_Å": [2.306, 2.305, 2.329]}, "barrier_eV": [3.138, 3.161, 3.05]}}, "run_times": ["r²SCAN relaxation and search for lower states of the perfect supercell, in the DFT code (256 atoms): 276 s on 16 vCPUs (AMD EPYC).", "r²SCAN relaxation and search for lower states, in the DFT code (257 atoms): 684 s on 16 vCPUs (AMD EPYC 9755).", "r²SCAN relaxations and searches for lower states under strain of the perfect supercell, in the DFT code, 5 runs (256 atoms): 374 to 1,240 s each on 16 vCPUs (AMD EPYC, Intel Xeon).", "r²SCAN relaxations and searches for lower states under strain, in the DFT code (257 atoms): 3,830 s on 16 vCPUs (Intel Xeon 6975P-C).", "r²SCAN saddle search and search for lower states, in the DFT code (257 atoms): 5,857 s on 16 vCPUs (Intel Xeon 6975P-C).", "r²SCAN saddle searches and searches for lower states under strain, in the DFT code (257 atoms): 10,818 s on 16 vCPUs (AMD EPYC 9755).", "HSE06 relaxation and search for lower states of the perfect supercell, in the DFT code (256 atoms): 41 s on one H200.", "HSE06 relaxation and search for lower states, in the DFT code (257 atoms): 57 s on one H100.", "HSE06 saddle search and search for lower states, in the DFT code (257 atoms): 76 s on one H100.", "PBEsol relaxation and search for lower states of the perfect supercell, in the DFT code (256 atoms): 328 s on 16 vCPUs (AMD EPYC 9755).", "PBEsol relaxation and search for lower states, in the DFT code (257 atoms): 373 s on 16 vCPUs (Intel Xeon 6975P-C).", "PBEsol saddle search and search for lower states, in the DFT code (257 atoms): 3,914 s on 16 vCPUs (Intel Xeon 6975P-C)."]}